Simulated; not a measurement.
{"formula": "Cs4CeY3S8", "space_group": "R-3m", "property": "refractive index and optical absorption", "method": {"name": "r²SCAN+rVV10 by independent particles, moved to HSE06's gap, without excitons, local fields, phonons or spin–orbit coupling", "program": "dft", "known_error": "We have no test on magnets, and in our tests on 54 other crystals with direct gaps over 1.2 eV, it missed the refractive index measured below the gap by 3% on average."}, "notes": ["Spin–orbit coupling, which is left out, splits a partly filled f shell, and may change the gap and this spectrum markedly.", "The onsets share the error of HSE06's gap. We have no test on such magnets, and in our tests on 44 magnetic insulators of 3d metals HSE06 missed the measured gap by 0.7 eV on average.", "The remaining notes are on the crystal's structure and ground state.", "r²SCAN leaves the 4f electron of trivalent Ce at the Fermi level, which can make an insulator a metal. A partly filled 4f shell has several states in r²SCAN, and a calculation can end in one that is up to 0.1 eV per atom above the lowest.", "Beside the open 4f shell of trivalent Ce, Eu or Yb, the gap in r²SCAN+rVV10 usually opens at the 4f levels, and was 4 to 8 times too narrow in our tests on five oxides.", "r²SCAN+rVV10 can choose the wrong magnetic order, or give one to a crystal that really has none."], "caution": "Some of these results are doubtful; see the notes after them.", "values": {"refractive_index_at_long_wavelengths": 2.01, "electronic_permittivity": 4.05, "refractive_index_at_589_nm": 2.06, "refractive_index_at_589_nm_by_polarisation": {"across c": 2.08, "along c": 2.03}, "birefringence_at_long_wavelengths": 0.046, "birefringence_at_589_nm": 0.054, "abbe_number": null, "onset_of_direct_absorption_at_1_per_μm_eV": 5.06, "onset_above_band_gap_eV": 2.39, "onset_of_direct_absorption_at_10_per_μm_eV": 5.29, "direct_absorption_at_589_nm_per_μm": 0, "efficiency_of_an_ideal_solar_cell_0.5_μm_thick_by_direct_absorption_percent": 3.3}, "structure": {"cell": {"a": 8.223, "c": 24.068}, "sites": [["Cs", "3a", 0, 0, 0], ["Cs", "9e", 0.5, 0, 0], ["Ce", "3b", 0, 0, 0.5], ["Y", "9d", 0.5, 0, 0.5], ["S", "6c", 0, 0, 0.2275], ["S", "18h", 0.1623, 0.8377, 0.1051]], "relaxed_in": "r²SCAN+rVV10", "starting_structure": "a calculated one from the Alexandria database"}, "ground_state": {"method": "r²SCAN+rVV10", "program": "dft", "energy_above_hull_meV_per_atom": 7, "magnetic_order": "ferromagnetic", "kind_of_order_is_decided_in_this_method": false}, "notes_on_the_results": {"notes": ["Every transition is moved up by 2.18 eV, which makes the least direct gap 2.67 eV, as in HSE06. That is also its band gap. The calculated cell is nearly 4 copies of a smaller one, whose bands it folds together, so the least direct gap here may be an indirect gap of that smaller cell.", "The transition across r²SCAN+rVV10's least direct gap, at Γ in this cell's folded zone, is weak: its Kane energy 2|p|²/m is 0.03 eV, as a mean over polarisations (0.03 across c and 0.02 along c). That is summed over the 3 transitions within about 0.03 eV of the lowest. The first transition at that point whose mean Kane energy is 1 eV or more lies 2.42 eV higher.", "Direct absorption that is under 1 per μm, but can still matter in a thick piece, begins at the least direct gap of 2.67 eV.", "Up to 10 eV, the mean ε₂, smoothed by 0.1 eV, has peaks of 4.9 at 6.2 eV and 8.3 at 9.3 eV.", "The mean index rises by 0.0420 from 656 to 486 nm, for an Abbe number of 25.4, which doesn't count, since the crystal absorbs at or near those wavelengths.", "Sunlight (AM1.5G) offers 4.3 mA/cm² above the band gap of 2.67 eV, of which a film 500 nm thick on a mirror, with no reflection at its front, absorbs 1.5. With only the radiative loss of a perfect absorber with that gap, a film's efficiency would be 3.3%. That is as uncertain as the absorption near the edge.", "The shift exceeds the gap that it corrects, so the strength of the absorption near the edge is uncertain. Where that absorption is strong, the index is uncertain too, even at long wavelengths. In a magnet one shift for all transitions is crude, and those within an ion's own shell, which colour many such crystals, are missing. r²SCAN+rVV10 misplaces the f levels of Ce, so the transitions from or to them are unreliable.", "The remaining notes are on the crystal's structure and ground state.", "The magnetic order is undecided, since the lowest states are too close to rank with confidence. The spins lie 8.2 Å or more apart and hardly couple, so they would be paramagnetic at all but the lowest temperatures."]}, "run_times": {"this_property": ["HSE06 single point with band energies (16 atoms, 16 k-points, bands at 3 k-points, spin-polarised): 4.7 min on 16 vCPUs (Intel Xeon).", "r²SCAN+rVV10 single point with independent-particle optics, 2 runs (16 atoms, 108 k-points, spin-polarised): 60 s (1 k-point for the optics, 48 empty bands) and 12 min (110 empty bands, k·p interpolation between the k-points) on 16 vCPUs (Intel Xeon).", "Together these used 4.8 vCPU-hours."]}}